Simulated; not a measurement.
{"formula": "RbAuH3", "space_group": "I4/mmm", "property": "Bader charges", "method": {"name": "r²SCAN, with Bader's analysis of the density", "program": "our DFT code", "known_error": "In our tests on over 100 crystals, our DFT code's and VASP's mean charges of an element differed by 0.01 e in the median, and by about 0.3 e at most, in perchlorates, where our DFT code's match a calculation with all the electrons."}, "notes": ["Sites are numbered by element in the order of the structure's list, and are given only where an element's atoms differ by 0.05 e or more.", "A Bader charge is not an oxidation state: in a salt it's usually smaller, and in an alloy it also counts how the atoms share the space.", "Our own script averages the atoms' charges, and gives any maximum of the density on a bond between two like atoms of a non-metal or metalloid to those atoms.", "The values leave out spin–orbit coupling.", "The remaining notes are on the crystal's structure and ground state.", "The gap in r²SCAN is typically 20 to 30% too narrow, by our tests."], "structure": {"cell": {"a": 6.092, "c": 8.739}, "sites": [["Rb", "4d", 0, 0.5, 0.25], ["Au", "2a", 0, 0, 0], ["Au", "2b", 0, 0, 0.5], ["H", "4e", 0, 0, 0.1891], ["H", "8h", 0.309, 0.309, 0]], "relaxed_in": "r²SCAN", "starting_structure": "a calculated one, made by putting other elements into a structure from the Materials Project or the Crystallography Open Database and relaxing it with the learned potential PET-OMat"}, "values": {"mean_charges_e": {"Rb": 0.84, "Au": -0.11, "H": -0.24}, "charges_of_unlike_sites_e": {"Au1": -0.22, "Au2": 0.01, "H1": -0.29, "H2": -0.22}, "mean_basin_volumes_Å3": {"Rb": 27.2, "Au": 28.4, "H": 8.5}}, "ground_state": {"method": "r²SCAN", "program": "our DFT code", "energy_above_hull_meV_per_atom": 4, "magnetic_order": "none"}, "notes_on_the_results": {"notes": ["The remaining notes are on the crystal's structure and ground state.", "The crystal's relaxation began in space group Immm with 10 atoms in the primitive cell, and ended within 0.03 Å of the higher symmetry of space group I4/mmm."]}, "run_times": {"this_property": ["Our DFT code, r²SCAN single point with Bader charges (10 atoms, 6×6×6 k-mesh): 8 s on 4 vCPUs (Intel Xeon)."]}}